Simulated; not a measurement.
{"formula": "Sc2Ir4GaSi3", "space_group": "P-4m2", "property": "Bader charges", "method": {"name": "r²SCAN, with Bader's analysis of the density", "program": "our DFT code", "known_error": "In our tests on over 100 crystals, our DFT code's and VASP's mean charges of an element differed by 0.01 e in the median, and by about 0.3 e at most, in perchlorates, where our DFT code's match a calculation with all the electrons."}, "notes": ["Sites are numbered by element in the order of the structure's list, and are given only where an element's atoms differ by 0.05 e or more.", "A Bader charge is not an oxidation state: in a salt it's usually smaller, and in an alloy it also counts how the atoms share the space.", "Our own script averages the atoms' charges, and gives any maximum of the density on a bond between two like atoms of a non-metal or metalloid to those atoms.", "Electrons between the atoms, as in an electride, count as an atom's unless the density has a maximum there.", "The values leave out spin–orbit coupling."], "values": {"mean_charges_e": {"Sc": 1.71, "Ir": -1.98, "Ga": 0.58, "Si": 1.3}, "charges_of_unlike_sites_e": {"Ir1": -1.64, "Ir2": -1.65, "Ir3": -2.31, "Si1": 0.91, "Si2": 1.5}, "mean_basin_volumes_Å3": {"Sc": 11.3, "Ir": 24.0, "Ga": 12.1, "Si": 9.9}}, "structure": {"cell": {"a": 4.026, "c": 9.904}, "sites": [["Sc", "2g", 0, 0.5, 0.248], ["Ir", "1a", 0, 0, 0], ["Ir", "1b", 0.5, 0.5, 0], ["Ir", "2g", 0, 0.5, 0.6396], ["Ga", "1c", 0.5, 0.5, 0.5], ["Si", "1d", 0, 0, 0.5], ["Si", "2g", 0, 0.5, 0.8704]], "relaxed_in": "r²SCAN", "starting_structure": "a calculated one from the Alexandria database"}, "ground_state": {"method": "r²SCAN", "program": "our DFT code", "energy_above_hull_meV_per_atom": 73, "magnetic_order": "none"}, "run_times": {"this_property": ["Our DFT code, r²SCAN single point with Bader charges (10 atoms, 576 k-points): 69 s on 4 vCPUs (Intel Xeon)."]}}